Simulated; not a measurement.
{"formula": "Pr2MoC2", "space_group": "P4_2/mnm", "property": "electron–phonon coupling and superconductivity", "method": {"name": "Harmonic phonons and their coupling to the electrons by linear response in r²SCAN, without spin–orbit coupling, and then the isotropic Eliashberg equations, with an assumed μ* of 0.13, the conventional value (arXiv:cond-mat/9604124), which we take at the phonons' root mean square energy", "program": "our DFT code", "known_error": "In our tests on 39 superconductors it gave 0.3 to 5.5 times the measured transition temperature, and typically 1.3 times, on 20 its λ was typically 1.5 times the value inferred from experiment, and a few metals that hardly superconduct, or don't, got transitions of up to 12 K, but no crystal in those tests has 4f moments."}, "notes": ["The mesh of phonons stands for a supercell 12 Å wide. The electrons' smearing of 0.4 eV, with which the phonons were calculated, can hide a weak charge-density wave. For the sums over the Fermi surface, the phonons and their coupling were interpolated onto a much denser mesh.", "The 4f moments of Pr, which would break the pairs and could remove any transition, are left out.", "Our own script gets the gap at 0 K, which is Δ and not 2Δ, from the isotropic transition by Mitrović's fit, the coherence length from that gap, and the penetration depth from λ and the plasma energy, as means over directions for a crystal without defects.", "The remaining notes are on the crystal's structure and ground state.", "Pr is calculated as trivalent, with its 4f electrons held in the core, so their moment and levels are left out. Its PAW file is pslibrary's, regenerated with an added f projector that was set by agreement with VASP."], "caution": "Some of these results are doubtful; see the notes after them.", "structure": {"cell": {"a": 5.852, "c": 10.508}, "sites": [["Pr", "8j", 0.1968, 0.1968, 0.3446], ["Mo", "4f", 0.1752, 0.1752, 0], ["C", "4c", 0, 0.5, 0], ["C", "4e", 0, 0, 0.1406]], "relaxed_in": "r²SCAN", "starting_structure": "a measured one from the Crystallography Open Database"}, "values": {"electron_phonon_coupling_lambda": 0.5, "lambda_by_the_element_that_moves": {"Pr": 0.21, "Mo": 0.09, "C": 0.2}, "three_lowest_branches_share_of_lambda_percent": 9, "most_strongly_coupled_share_of_the_zone_that_gives_half_of_lambda_percent": 44, "superconducting_temperature_without_4f_moments_K": 1.7, "superconducting_temperature_at_other_mu_star_without_4f_moments_K": {"0.10": 3.0, "0.16": 0.88}, "superconducting_temperature_anisotropic_without_4f_moments_K": 2.1, "superconducting_temperature_by_mcmillans_formula_without_4f_moments_K": 2.2, "superconducting_temperature_by_allen_and_dynes_formula_without_4f_moments_K": 2.2, "superconducting_gap_without_4f_moments_meV": 0.26, "gap_spread_without_4f_moments_percent": 37, "london_penetration_depth_without_4f_moments_nm": 110, "coherence_length_without_4f_moments_nm": 130, "sommerfeld_coefficient_with_phonon_enhancement_mJ_per_K2_per_mol_of_formula_units": 9.4, "states_of_both_spins_at_fermi_level_per_eV_per_atom": 0.53, "plasma_energy_eV": 2.1, "root_mean_square_fermi_speed_1e6_m_per_s": 0.24, "coupling_weighted_logarithmic_mean_phonon_energy_meV": 26, "coupling_weighted_root_mean_square_phonon_energy_meV": 39, "lambda_times_mean_square_phonon_energy_meV2": 760, "phonon_energy_below_which_half_of_lambda_lies_meV": 23, "highest_phonon_energy_meV": 76}, "ground_state": {"method": "r²SCAN", "program": "our DFT code", "energy_above_hull_meV_per_atom": 0, "magnetic_order_without_4f_moments": "none"}, "notes_on_the_results": {"notes": ["The density of states is averaged over much less than 0.1 eV, and a mean over that range differs from it.", "The anisotropic transition temperature is from equations that let the gap vary over the Fermi surface, and follow the density of states away from the Fermi level. At a quarter of that temperature, the middle 90% of the states at the Fermi level have gaps of 0.26 to 0.37 meV, a spread of 37% of their mean.", "With an eighth of the points on the mesh for the Fermi surface, λ comes out within 1%, and the transition within 0.1 K. The full mesh's density of states is within 3% of the converged one. The phonons' own mesh wasn't refined. At q = (0, 0, 0.5), q = (0.5, 0, 0) and q = (0.5, 0.5, 0.5) in the reciprocal axes of the cell that is given, where a distortion would double the primitive cell, the phonons are merely interpolated, so an instability there could be missed."]}, "run_times": {"this_property": ["Our DFT code, r²SCAN single point (20 atoms, 36 k-points): 15 s on 4 vCPUs (Intel Xeon).", "Our DFT code, r²SCAN single point (20 atoms, 294 k-points): 7 s on 16 vCPUs (AMD EPYC).", "Our DFT code, r²SCAN relaxation (20 atoms, 100 k-points, 4 steps): 7 s on 16 vCPUs (AMD EPYC).", "Our DFT code, r²SCAN DFPT electron–phonon coupling with its ground state, Boltzmann resistivity and Eliashberg equations (20 atoms, 108 k-points, 4-point q-mesh, 2,048-point fine k- and q-mesh): 62 min on 60 vCPUs (Intel Xeon).", "Together these used 62 vCPU-hours."]}}